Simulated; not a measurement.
{"formula": "Ca4IrPd", "space_group": "C2/c", "property": "Bader charges", "method": {"name": "r²SCAN, with Bader's analysis of the density", "program": "our DFT code", "known_error": "In our tests on over 100 crystals, our DFT code's and VASP's mean charges of an element differed by 0.01 e in the median, and by about 0.3 e at most, in perchlorates, where our DFT code's match a calculation with all the electrons."}, "notes": ["A Bader charge is not an oxidation state: in a salt it's usually smaller, and in an alloy it also counts how the atoms share the space.", "Our own script averages the atoms' charges, and gives any maximum of the density on a bond between two like atoms of a non-metal or metalloid to those atoms.", "Electrons between the atoms, as in an electride, count as an atom's unless the density has a maximum there.", "The values leave out spin–orbit coupling."], "values": {"mean_charges_e": {"Ca": 1.2, "Ir": -2.35, "Pd": -2.45}, "mean_basin_volumes_Å3": {"Ca": 17.8, "Ir": 40.3, "Pd": 52.2}}, "structure": {"cell": {"a": 9.165, "b": 13.411, "c": 6.336, "beta": 122.87}, "sites": [["Ca", "8f", 0.1227, 0.173, 0.0914], ["Ca", "8f", 0.2031, 0.44, 0.2705], ["Ir", "4e", 0, 0.0019, 0.25], ["Pd", "4e", 0, 0.638, 0.25]], "relaxed_in": "r²SCAN", "starting_structure": "a calculated one from the Alexandria database"}, "ground_state": {"method": "r²SCAN", "program": "our DFT code", "energy_above_hull_meV_per_atom": 5, "magnetic_order": "none"}, "run_times": {"this_property": ["Our DFT code, r²SCAN single point with Bader charges (12 atoms, 288 k-points): 18 s on 16 vCPUs (AMD EPYC)."]}}